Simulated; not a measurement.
{"formula": "SnHCl3", "space_group": "P2_1/c", "property": "relaxed structure and formation energy", "method": {"name": "r²SCAN+rVV10", "program": "dft", "known_error": "On molecular and organic crystals with hydrogen in our tests, none with a Hubbard U, it put 14 formation energies 0.1 eV per atom below their measured enthalpies, and made volumes 5% too small, on average. Its competing phases and elements may have used any of our builds. Put on one zero, their energies agreed within 0.13 meV per atom in nine of ten, but about one magnetic run in fifty ended in another state."}, "notes": ["The values with spin–orbit coupling rest on a further run, with no atom moved. All the others leave it out.", "The hull is built from a list of measured and predicted phases of these elements, in the same method. Most of those were relaxed by a learned potential and then loosely by DFT, which in a few left the potential's cell as it was.", "The formation energy leaves out zero-point energy, which matters with so much hydrogen.", "A label such as Cl1 counts that element's sites, in the structure's order.", "The formation energy is relative to grey Sn, H₂ molecules and Cl₂ molecules.", "Our list of phases has no other structure of this formula, so none was compared.", "The gap of a halide in r²SCAN+rVV10 is typically 25 to 35% too narrow, by our tests."], "values": {"formation_energy_eV_per_atom": -0.954, "energy_above_hull_meV_per_atom": 30, "cohesive_energy_eV_per_atom": 2.9, "band_gap_eV": 3.84, "gap_is_direct": false, "least_direct_gap_eV": 3.89, "density_g_per_cm3": 2.84, "volume_Å3_per_atom": 26.41, "magnetic_order": "none", "formation_energy_with_spin_orbit_eV_per_atom": -0.948, "band_gap_with_spin_orbit_eV": 3.78, "least_direct_gap_with_spin_orbit_eV": 3.82, "dimensions_of_bonding": 1, "is_polar": false, "nearest_neighbours_Å": {"H–Cl": 1.3, "Sn–Cl": 2.56}, "neighbours": {"Sn": "4 Cl at 2.56 to 2.87 Å [SnCl₄, all to one side, with angles of 78 to 154°; 2 more Cl at 3.36 to 3.38 Å]", "H": "1 Cl at 1.30 Å, facing 1 Cl at 2.22 Å (Cl–H···Cl 166°)", "Cl1": "2 Sn at 2.61 and 2.75 Å (100° apart)", "Cl2": "1 H at 2.22 Å (bonded to another atom) and 2 Sn at 2.56 and 2.87 Å (Sn–Cl–Sn 99°)", "Cl3": "1 H at 1.30 Å"}, "lowest_mixture_of_other_formulas": [{"formula": "SnCl2", "space_group": "Pnma", "share_of_atoms": 0.6, "formation_energy_eV_per_atom": -1.218, "structure_is_from": "the Materials Project"}, {"formula": "HCl", "space_group": "Cmc2_1", "share_of_atoms": 0.4, "formation_energy_eV_per_atom": -0.632, "structure_is_from": "the Materials Project"}], "energy_above_that_mixture_meV_per_atom": 30}, "structure": {"cell": {"a": 8.123, "b": 6.554, "c": 11.079, "beta": 116.42}, "sites": [["Sn", "4e", 0.1273, 0.2517, 0.1168], ["H", "4e", 0.3649, 0.7325, 0.9115], ["Cl", "4e", 0.056, 0.103, 0.3797], ["Cl", "4e", 0.1953, 0.5942, 0.4871], ["Cl", "4e", 0.4412, 0.6554, 0.8403]], "relaxed_in": "r²SCAN+rVV10", "before_relaxation": {"source": "a calculated one from the Alexandria database", "space_group": "P2_1/c", "cell": {"a": 8.289, "b": 6.946, "c": 11.181, "beta": 104.05}, "sites": [["Sn", "4e", 0.1018, 0.2497, 0.0906], ["H", "4e", 0.3797, 0.7375, 0.893], ["Cl", "4e", 0.0605, 0.0953, 0.3713], ["Cl", "4e", 0.1914, 0.592, 0.4746], ["Cl", "4e", 0.4695, 0.6409, 0.8329]]}}, "notes_on_the_results": {"notes": ["DFT reaches this structure both by itself and after a learned potential has taken the relaxation's first steps. No distortion of lower symmetry was looked for, except any that an order of spins or orbitals brings, so the crystal may be unstable against one.", "Through its 4 Cl, Sn shares edges with 2 Sn.", "The strongest bonds, judged by their lengths, form chains and separate HCl groups, and the shortest contact between those is H–Cl at 2.22 Å. Between atoms other than H it is Sn–Cl at 3.36 Å.", "No moments survive from a start with parallel spins.", "The band gap is indirect, from Γ to a point near k = (0.35, 0, 0.2). The least direct gap lies at a point near k = (0.22, 0, 0.17). Here k is in the reciprocal axes of the conventional cell."]}, "run_times": {"relaxation_and_ground_state": ["The learned potential PET-MAD, first guess at the structure, which DFT may not use (20 atoms): 13 s on 4 vCPUs (Intel Xeon).", "r²SCAN+rVV10 single point, 2 runs (20 atoms, 18 k-points, spin-polarised): 4 to 9 s each on 16 vCPUs.", "r²SCAN+rVV10 single point (20 atoms, 12 k-points): 12 s on 4 vCPUs (Intel Xeon).", "r²SCAN+rVV10 relaxation, 5 runs (20 atoms): from 6 s (12 k-points, 5 steps) to 34 s (18 k-points, 13 steps) on 16 vCPUs, summing to 81 s.", "r²SCAN+rVV10 single point with band energies, 3 runs (20 atoms, 18 k-points): from 13 s (bands at 35 k-points) to 19 s (bands at 56 k-points) on 16 vCPUs (Intel Xeon), summing to 47 s.", "r²SCAN+rVV10+SOC single point with band energies (20 atoms, 12 k-points, bands at 16 k-points): 19 s on 16 vCPUs (Intel Xeon).", "Together these used 44 vCPU-minutes."]}}